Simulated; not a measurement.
{"formula": "Hf3Ni4As4", "space_group": "Pm", "property": "electric field gradients and quadrupole couplings", "method": {"name": "r²SCAN", "program": "our DFT code", "known_error": "In our tests on 74 crystals, 83 quadrupole couplings of various elements lay typically 10% from the measured ones, and within 25% four times in five, though small ones can be far off."}, "notes": ["The gradients are for atoms at rest. Vzz is the tensor's principal value of largest size. A coupling is the size of eQVzz/h, for the isotope's tabulated quadrupole moment Q (Stone, IAEA, INDC(NDS)-0833, 2021). A site's number counts its element's sites in the structure's order.", "Spin–orbit coupling is left out, which can move the gradients at and beside Hf. In our tests it moved some heavy elements' by next to nothing, and Bi's in Bi₂Se₃ by over half.", "The gradient at Ni1, Ni2, Ni3 and Ni4 is less sure than the known error says. In our repeats of gradients over 0.3 × 10²¹ V/m² that passed our other checks, our DFT code's and VASP's sizes differed by over a quarter at 17 of 48 sites of Ni and 12 of 44 of Ir, against 4% of all others."], "caution": "Some of these results are doubtful; see the notes after them.", "structure": {"cell": {"a": 6.382, "b": 3.789, "c": 7.182, "beta": 90.08}, "sites": [["Hf", "1a", 0, 0, 0], ["Hf", "1a", 0.491, 0, 0.1343], ["Hf", "1b", 0.5443, 0.5, 0.5119], ["Ni", "1a", 0.4032, 0, 0.7605], ["Ni", "1a", 0.877, 0, 0.378], ["Ni", "1b", 0.1729, 0.5, 0.2605], ["Ni", "1b", 0.6562, 0.5, 0.8818], ["As", "1a", 0.2467, 0, 0.4523], ["As", "1a", 0.7853, 0, 0.6952], ["As", "1b", 0.2774, 0.5, 0.9221], ["As", "1b", 0.7887, 0.5, 0.1989]], "relaxed_in": "r²SCAN", "starting_structure": "a calculated one from the Open Quantum Materials Database"}, "values": {"sites": {"Hf1": {"Vzz_1e21_V_per_m2": -8.44, "asymmetry": 0.72, "isotope": "177Hf", "quadrupole_coupling_size_MHz": 688, "highest_NQR_line_MHz": 139}, "Hf2": {"Vzz_1e21_V_per_m2": -9.42, "asymmetry": 0.26, "isotope": "177Hf", "quadrupole_coupling_size_MHz": 768, "highest_NQR_line_MHz": 163}, "Hf3": {"Vzz_1e21_V_per_m2": -14.9, "asymmetry": 0.98, "isotope": "177Hf", "quadrupole_coupling_size_MHz": 1211, "highest_NQR_line_MHz": 233}, "Ni1": {"Vzz_1e21_V_per_m2": -1.79, "asymmetry": 0.1, "isotope": "61Ni", "quadrupole_coupling_size_MHz": 7.01, "highest_NQR_line_MHz": 3.51}, "Ni2": {"Vzz_1e21_V_per_m2": -1.18, "asymmetry": 0.8, "isotope": "61Ni", "quadrupole_coupling_size_MHz": 4.64, "highest_NQR_line_MHz": 2.56}, "Ni3": {"Vzz_1e21_V_per_m2": 2.08, "asymmetry": 0.5, "isotope": "61Ni", "quadrupole_coupling_size_MHz": 8.16, "highest_NQR_line_MHz": 4.25}, "Ni4": {"Vzz_1e21_V_per_m2": 3.94, "asymmetry": 0.36, "isotope": "61Ni", "quadrupole_coupling_size_MHz": 15.4, "highest_NQR_line_MHz": 7.88}, "As1": {"Vzz_1e21_V_per_m2": 2.72, "asymmetry": 0.84, "Vzz_axis": "along c", "isotope": "75As", "quadrupole_coupling_size_MHz": 20.4, "highest_NQR_line_MHz": 11.3}, "As2": {"Vzz_1e21_V_per_m2": -14.3, "asymmetry": 0.8, "Vzz_axis": "towards a neighbouring Hf", "isotope": "75As", "quadrupole_coupling_size_MHz": 108, "highest_NQR_line_MHz": 59.3}, "As3": {"Vzz_1e21_V_per_m2": 11.9, "asymmetry": 0.12, "Vzz_axis": "towards a neighbouring Ni", "isotope": "75As", "quadrupole_coupling_size_MHz": 89.6, "highest_NQR_line_MHz": 44.9}, "As4": {"Vzz_1e21_V_per_m2": 5.1, "asymmetry": 0.1, "Vzz_axis": "at 54° to its shortest bond (to Ni)", "isotope": "75As", "quadrupole_coupling_size_MHz": 38.4, "highest_NQR_line_MHz": 19.2}}}, "ground_state": {"method": "r²SCAN", "program": "our DFT code", "energy_above_hull_meV_per_atom": 6, "magnetic_order": "none"}, "notes_on_the_results": {"notes": ["By Löwdin's projections, As2's p orbital along the axis of Vzz holds 1.37 electrons, and the two across it 1.24 each on average; As3's p orbital along the axis of Vzz holds 1.22 electrons, and the two across it 1.32 each on average; As4's p orbital along the axis of Vzz holds 1.30 electrons, and the two across it 1.31 each on average. These counts move charge from anions to cations, so they compare only between sites with like neighbours, and to about 0.03 electron. In our tests an imbalance of under 0.2 electron followed the gradient poorly.", "At Hf1, Hf2, Hf3, Ni1, Ni2, Ni3 and Ni4, a coarser mesh of k-points may change the gradient by up to a quarter, or by 0.04 × 10²¹ V/m² where it is small.", "Where the asymmetry is near 1, Vzz's sign and axis say little."]}, "run_times": {"this_property": ["Our DFT code, r²SCAN single point with electric field gradients, 2 runs (11 atoms): 29 s (500 k-points) and 40 s (1,008 k-points) on 16 vCPUs.", "Our DFT code, r²SCAN single point (11 atoms, 500 k-points): 53 s on 16 vCPUs (Intel Xeon).", "Together these used 33 vCPU-minutes."]}}